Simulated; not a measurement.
{"series": "Ions by the loss of Cl from GeCl2(NMe2)ₙ, in the gas", "what_changes": "the number of NMe2 ligands, n", "about": "These values are gathered from the members' own records, and the series may have further members that aren't given here. A pair of members is compared in the methods that have both. The methods disagree on it if two put it in opposite orders, each by more than any stated margin, and it's otherwise too close to tell if one is within that margin. Signs are counted likewise. A percentage is null where the mean size is within the margin. Agreement between methods doesn't show that they're right.", "quantities": [{"quantity": "the threshold at 0 K of dissociative attachment, with the electron on what is lost, in eV", "methods_and_checks": ["A threshold is the least energy that an electron has to bring for the parts at rest, with no barrier or resonance calculated, and a negative one means that the step gives out energy. Single points in PySCF, in a triple-zeta basis with diffuse functions (quadruple zeta for CCSD(T)), on ωB97X-D3(BJ) structures, with a shared spin–orbit shift and, unless the value is vertical, zero-point energy. A member may never have been made. Each ion has the lowest form that any start reached. Other isomers weren't searched for, and may lie lower. Thresholds of attachment aren't checked against measurements."], "members": [{"member": "e⁻ + GeCl2 → GeCl + Cl⁻", "ωB97M-V": 0.48, "PBE0-D3(BJ)": 0.55, "r²SCAN-D4": 0.55, "B2GP-PLYP-D3(BJ)": 0.53, "CCSD(T)": 0.5}, {"member": "e⁻ + GeCl2(NMe2) → GeCl(NMe2) + Cl⁻", "ωB97M-V": -1.64, "PBE0-D3(BJ)": -1.42, "r²SCAN-D4": -1.37, "B2GP-PLYP-D3(BJ)": -1.57, "CCSD(T)": -1.63}, {"member": "e⁻ + GeCl2(NMe2)2 → GeCl(NMe2)2 + Cl⁻", "ωB97M-V": 0.5, "PBE0-D3(BJ)": 0.47, "r²SCAN-D4": 0.34, "B2GP-PLYP-D3(BJ)": 0.54}], "agreement": {"margin": 0.05, "all methods": {"on_each_member's_sign": {"agree": 3, "disagree": 0}, "on_each_pair's_order": {"agree": 2, "disagree": 0, "too_close_to_tell": 1}}, "PBE0-D3(BJ) against ωB97M-V": {"on_each_member's_sign": {"agree": 3, "disagree": 0}, "on_each_pair's_order": {"agree": 2, "disagree": 0, "too_close_to_tell": 1}, "mean_difference": 0.0867, "mean_absolute_difference_as_percent_of_the_mean_size": 12.2, "mean_absolute_difference_in_changes_between_members_as_percent_of_their_mean_size": 11.7}, "r²SCAN-D4 against ωB97M-V": {"on_each_member's_sign": {"agree": 3, "disagree": 0}, "on_each_pair's_order": {"agree": 2, "disagree": 0, "too_close_to_tell": 1}, "mean_difference": 0.06, "mean_absolute_difference_as_percent_of_the_mean_size": 19.1, "mean_absolute_difference_in_changes_between_members_as_percent_of_their_mean_size": 20.1}, "B2GP-PLYP-D3(BJ) against ωB97M-V": {"on_each_member's_sign": {"agree": 3, "disagree": 0}, "on_each_pair's_order": {"agree": 2, "disagree": 0, "too_close_to_tell": 1}, "mean_difference": 0.0533, "mean_absolute_difference_as_percent_of_the_mean_size": 6.1, "mean_absolute_difference_in_changes_between_members_as_percent_of_their_mean_size": 1.4}, "CCSD(T) against ωB97M-V": {"on_each_member's_sign": {"agree": 2, "disagree": 0}, "on_each_pair's_order": {"agree": 1, "disagree": 0}, "mean_difference": 0.015, "mean_absolute_difference_as_percent_of_the_mean_size": 1.4, "mean_absolute_difference_in_changes_between_members_as_percent_of_their_mean_size": 0.5}}}, {"quantity": "the threshold at 0 K of dissociative ionisation, in eV", "methods_and_checks": ["A threshold is the least energy that an electron has to bring for the parts at rest, with no barrier or resonance calculated, and a negative one means that the step gives out energy. Single points in PySCF, in a triple-zeta basis with diffuse functions (quadruple zeta for CCSD(T)), on ωB97X-D3(BJ) structures, with a shared spin–orbit shift and, unless the value is vertical, zero-point energy. A member may never have been made. Each ion has the lowest form that any start reached. Other isomers weren't searched for, and may lie lower. The check that follows covers only the members that are marked as within it. On 16 measured thresholds of dissociative ionisation (of halomethanes, three hydrides and three carbonyls), ωB97M-V is off by a mean of 0.25 eV (2.1%), which passes the limit of 3% that was set beforehand, as do its trends."], "members": [{"member": "e⁻ + GeCl2 → GeCl⁺ + Cl + 2 e⁻", "ωB97M-V": 11.38, "PBE0-D3(BJ)": 11.49, "r²SCAN-D4": 11.6, "B2GP-PLYP-D3(BJ)": 11.38, "CCSD(T)": 11.4}, {"member": "e⁻ + GeCl2(NMe2) → GeCl(NMe2)⁺ + Cl + 2 e⁻", "ωB97M-V": 10.27, "PBE0-D3(BJ)": 10.35, "r²SCAN-D4": 10.42, "B2GP-PLYP-D3(BJ)": 10.35, "CCSD(T)": 10.41}, {"member": "e⁻ + GeCl2(NMe2)2 → GeCl(NMe2)2⁺ + Cl + 2 e⁻", "ωB97M-V": 10.52, "PBE0-D3(BJ)": 10.46, "r²SCAN-D4": 10.48, "B2GP-PLYP-D3(BJ)": 10.41}], "agreement": {"margin": 0.05, "all methods": {"on_each_member's_sign": {"agree": 3, "disagree": 0}, "on_each_pair's_order": {"agree": 3, "disagree": 0}}, "PBE0-D3(BJ) against ωB97M-V": {"on_each_member's_sign": {"agree": 3, "disagree": 0}, "on_each_pair's_order": {"agree": 3, "disagree": 0}, "mean_difference": 0.0433, "mean_absolute_difference_as_percent_of_the_mean_size": 0.8, "mean_absolute_difference_in_changes_between_members_as_percent_of_their_mean_size": 15.3}, "r²SCAN-D4 against ωB97M-V": {"on_each_member's_sign": {"agree": 3, "disagree": 0}, "on_each_pair's_order": {"agree": 3, "disagree": 0}, "mean_difference": 0.11, "mean_absolute_difference_as_percent_of_the_mean_size": 1.3, "mean_absolute_difference_in_changes_between_members_as_percent_of_their_mean_size": 23.4}, "B2GP-PLYP-D3(BJ) against ωB97M-V": {"on_each_member's_sign": {"agree": 3, "disagree": 0}, "on_each_pair's_order": {"agree": 3, "disagree": 0}, "mean_difference": -0.01, "mean_absolute_difference_as_percent_of_the_mean_size": 0.6, "mean_absolute_difference_in_changes_between_members_as_percent_of_their_mean_size": 17.1}, "CCSD(T) against ωB97M-V": {"on_each_member's_sign": {"agree": 2, "disagree": 0}, "on_each_pair's_order": {"agree": 1, "disagree": 0}, "mean_difference": 0.08, "mean_absolute_difference_as_percent_of_the_mean_size": 0.7, "mean_absolute_difference_in_changes_between_members_as_percent_of_their_mean_size": 10.8}}}, {"quantity": "the threshold at 0 K of dissociative attachment, with the electron on what remains, in eV", "methods_and_checks": ["A threshold is the least energy that an electron has to bring for the parts at rest, with no barrier or resonance calculated, and a negative one means that the step gives out energy. Single points in PySCF, in a triple-zeta basis with diffuse functions (quadruple zeta for CCSD(T)), on ωB97X-D3(BJ) structures, with a shared spin–orbit shift and, unless the value is vertical, zero-point energy. A member may never have been made. Each ion has the lowest form that any start reached. Other isomers weren't searched for, and may lie lower. Thresholds of attachment aren't checked against measurements."], "members": [{"member": "e⁻ + GeCl2 → GeCl⁻ + Cl", "ωB97M-V": 2.85, "PBE0-D3(BJ)": 2.74, "r²SCAN-D4": 2.72, "B2GP-PLYP-D3(BJ)": 2.8, "CCSD(T)": 2.73}, {"member": "e⁻ + GeCl2(NMe2) → GeCl(NMe2)⁻ + Cl", "ωB97M-V": 1.4, "PBE0-D3(BJ)": 1.52, "r²SCAN-D4": 1.59, "B2GP-PLYP-D3(BJ)": 1.45, "CCSD(T)": 1.37}, {"member": "e⁻ + GeCl2(NMe2)2 → GeCl(NMe2)2⁻ + Cl", "ωB97M-V": 1.59, "PBE0-D3(BJ)": 1.68, "r²SCAN-D4": 1.62, "B2GP-PLYP-D3(BJ)": 1.67}], "agreement": {"margin": 0.05, "all methods": {"on_each_member's_sign": {"agree": 3, "disagree": 0}, "on_each_pair's_order": {"agree": 2, "disagree": 0, "too_close_to_tell": 1}}, "PBE0-D3(BJ) against ωB97M-V": {"on_each_member's_sign": {"agree": 3, "disagree": 0}, "on_each_pair's_order": {"agree": 3, "disagree": 0}, "mean_difference": 0.0333, "mean_absolute_difference_as_percent_of_the_mean_size": 5.5, "mean_absolute_difference_in_changes_between_members_as_percent_of_their_mean_size": 15.9}, "r²SCAN-D4 against ωB97M-V": {"on_each_member's_sign": {"agree": 3, "disagree": 0}, "on_each_pair's_order": {"agree": 2, "disagree": 0, "too_close_to_tell": 1}, "mean_difference": 0.03, "mean_absolute_difference_as_percent_of_the_mean_size": 6.0, "mean_absolute_difference_in_changes_between_members_as_percent_of_their_mean_size": 22.1}, "B2GP-PLYP-D3(BJ) against ωB97M-V": {"on_each_member's_sign": {"agree": 3, "disagree": 0}, "on_each_pair's_order": {"agree": 3, "disagree": 0}, "mean_difference": 0.0267, "mean_absolute_difference_as_percent_of_the_mean_size": 3.1, "mean_absolute_difference_in_changes_between_members_as_percent_of_their_mean_size": 9.0}, "CCSD(T) against ωB97M-V": {"on_each_member's_sign": {"agree": 2, "disagree": 0}, "on_each_pair's_order": {"agree": 1, "disagree": 0}, "mean_difference": -0.075, "mean_absolute_difference_as_percent_of_the_mean_size": 3.5, "mean_absolute_difference_in_changes_between_members_as_percent_of_their_mean_size": 6.2}}}]}